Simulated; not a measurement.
{"step": "Pt(CH3)* + O* → Pt(CH2)* + OH*", "face": "Pt(111)", "about": "Part of a network of reactions for the thermal atomic layer deposition of Pt on itself. The slab was cut from the crystal at rev-vdW-DF2's lattice (a = 3.954 Å), and is 6.8 Å thick, with its lowest 50% of atoms held. In rev-vdW-DF2's tests of this slab with Cl, CO and an adatom, a finer k-mesh than the energies' moved an energy of adsorption by up to 0.02 eV (1.5%), a wider cell (where the site was the same) by 0.03 eV (1.7%), and more held layers by 0.04 eV (2.7%), where the percentages are of those energies' mean size.", "method": "Plane-wave PAW DFT in our DFT code. rev-vdW-DF2 made the structures and vibrations, from starts that learned potentials proposed, and r²SCAN+rVV10, optB88-vdW and RPBE are single points on those structures. optB88-vdW is close kin to rev-vdW-DF2, so their agreement shows little, and RPBE has no dispersion, so it binds large fragments too weakly. A star marks what is adsorbed. Each fragment is alone in its cell on a clean face, where a film that grows is crowded and rough. Energies are electronic, with no zero-point energy unless they say so. The slab is Pt76, with its lowest 38 atoms held, in a cell of 1.29 nm² by 25 Å, with a dipole correction. Its k-mesh is 2×2 shifted for structures and 3×3 shifted for energies, which are extrapolated from a Gaussian smearing of 0.2 eV. Each energy had a search for lower electronic states. rev-vdW-DF2's also tested for a magnet, and the other methods have spin only where it found one. Wavenumbers are with the slab held still, so by the reduced mass the stretch of a bond to one of its atoms is too low, by up to about half where that atom is much the lighter. Reactants and products are each at their lowest found, and apart, from runs that aren't among those timed here. Atoms count as bonded within 1.22 times the sum of their covalent radii plus 0.1 Å, and hollows of different stacking aren't told apart.", "search": "The learned potential PET-MAD began 18 scans and 40 guesses with the bonds half made, and refined the lowest, which it also tried at 24 other places. Another learned potential climbed from 32 copies of the lowest tops. DFT tried 3 of the lowest paths, and a lower one may exist. Moves between sites and conformers are taken to be faster than the step. One calculator jumped between all these structures, which is the likely cause of any warning on its trajectory's energy.", "known_errors": ["Against 15 barriers of small molecules on Ru, Rh, Ir and NiAl, derived from measurements (three are those of functionals that match molecular beams, one of them RPBE), the mean absolute error was 0.41 eV (46% of the mean size) in rev-vdW-DF2, 0.50 (55%) in r²SCAN+rVV10, 0.35 (39%) in optB88-vdW and 0.16 (18%) in RPBE. On average rev-vdW-DF2 put the 7 from the gas 0.56 eV (77%) too low, the 5 splittings on the surface 0.29 eV (31%) too low and the 3 recombinations 0.28 eV (22%) too high. In rev-vdW-DF2, 29 differences between them of over 0.2 eV (0.87 on average) were 58% off, and 86% had the right sign. So rev-vdW-DF2 missed our pass mark (0.2 eV and 25%, with differences under 50% off and 85% right in sign). RPBE met it. Trends between faces are barely tested. No measured case had a halogen, a precursor or a large ligand, or was on Mo or a silicide.", "In all 26 whole reactions that were checked against tabulated enthalpies (of metal halides, carbonyls and RuO₄), all four methods put the way from the gaseous precursor to the film too far uphill, by a mean 1.6 to 1.9 eV a molecule (47% to 57% of the mean size). Their spread doesn't show this error, and how it's shared among the steps is unknown.", "A random 162 steps were searched again on PET-MAD alone, about three times as hard and from another seed. In rev-vdW-DF2 its top was over 0.1 eV lower (about 14% of a typical barrier) in 24, and that much higher in 11. Only 10 of the lower ones were converged saddles that lead to the products, and those were at most 0.5 eV lower.", "As a test of the program alone, VASP made r²SCAN+rVV10 single points on the same structures for 1099 steps of smaller fragments without spin. Its barriers differed from our DFT code's by a mean 0.004 eV (0.6% of their mean size), and by at most 0.03."], "outcome": "The top is a saddle that was converged on DFT's forces, with a negative curvature along its mode. DFT relaxations from its two sides gave the structures before and after it. Those could stop at 0.05 eV/Å, so either may be a shelf and no true minimum.", "top_above_the_reactants_eV": {"rev-vdW-DF2": 1.49, "r²SCAN+rVV10": 1.61, "optB88-vdW": 1.55, "RPBE": 1.74, "range": "0.25 eV, 16% of their mean size (0.12 eV without RPBE)"}, "reaction_energy_eV": {"rev-vdW-DF2": 0.06, "r²SCAN+rVV10": 0.07, "optB88-vdW": 0.08, "RPBE": 0.22, "range": "0.16 eV, 149% of their mean size (0.02 eV without RPBE)", "signs": "agree"}, "rates": {"about": "By transition-state theory, at kT/h over the highest in free energy of the top and the two sides, with no tunnelling, diffusion or count of equivalent paths. Where two fragments meet, a constant is per site, and is to be multiplied by both coverages. The adsorbate's atoms vibrate harmonically on a rigid slab, with imaginary modes and those under 50 cm⁻¹ raised to that, which understates the entropy of what is loosely bound.", "°C": [200, 300, 400], "forward": {"rev-vdW-DF2_zero_point_change_to_the_top_eV": -0.14, "rev-vdW-DF2_prefactor_over_the_top_at_300_°C_per_s": "8.2e+11", "log10_rate_constant_per_s": {"rev-vdW-DF2": [-2.5, 0.0, 1.8], "r²SCAN+rVV10": [-3.8, -1.0, 0.9], "optB88-vdW": [-3.1, -0.5, 1.4], "RPBE": [-5.1, -2.1, 0.0], "range": [2.6, 2.1, 1.8], "range_without_RPBE": [1.3, 1.0, 0.9]}}, "backward": {"rev-vdW-DF2_zero_point_change_to_the_top_eV": -0.16, "rev-vdW-DF2_prefactor_over_the_top_at_300_°C_per_s": "5.2e+12", "log10_rate_constant_per_s": {"rev-vdW-DF2": [-0.8, 1.6, 3.3], "r²SCAN+rVV10": [-2.0, 0.6, 2.4], "optB88-vdW": [-1.2, 1.2, 3.0], "RPBE": [-1.7, 0.8, 2.6], "range": [1.2, 1.0, 0.9], "range_without_RPBE": [1.2, 1.0, 0.9]}}}, "in_rev-vdW-DF2": {"apart": {"Pt(CH3)*": "Pt to 3 Pt", "O*": "O to 3 Pt", "Pt(CH2)*": "Pt to 3 Pt; C to 1 Pt", "OH*": "O to 2 Pt"}, "along_the_path": {"before": {"eV_against_the_top_on_the_structures_mesh": -1.43, "parting_C2–H3_Å": 1.1, "forming_H3–O6_Å": 4.72, "bonded": "Pt to 3 Pt; O to 3 Pt"}, "top": {"eV_against_the_top_on_the_structures_mesh": 0.0, "parting_C2–H3_Å": 1.31, "forming_H3–O6_Å": 1.5, "bonded": "Pt to 4 Pt; C to 1 Pt; H to 1 Pt; O to 2 Pt"}, "after": {"eV_against_the_top_on_the_structures_mesh": -1.22, "parting_C2–H3_Å": 2.32, "forming_H3–O6_Å": 0.98, "bonded": "Pt to 3 Pt; C to 1 Pt; O to 2 Pt"}}, "at_the_top": {"bonds_to_the_slab_Å": {"Pt1–Pt(s)": [2.55, 2.55, 2.91, 3.0], "C2–Pt(s)": [2.24], "H3–Pt(s)": [1.94], "O6–Pt(s)": [2.02, 2.03]}, "own_bonds_Å": {"Pt1–C2": 2.07, "C2–H3": 1.31, "C2–H4": 1.1, "C2–H5": 1.1}, "bader_charge_e": -0.54, "bader_charges_e": {"Pt1": 0.09, "C2": -0.3, "H3": 0.28, "H4": 0.07, "H5": 0.07, "O6": -0.74}, "work_function_eV": {"clean": 5.95, "with_it": 5.54}, "d_band_centre_of_the_bonded_atoms_when_clean_eV": -2.18, "largest_move_of_a_slab_atom_Å": 0.22, "wavenumbers_cm-1": "1001i 47 92 125 145 228 344 408 462 587 597 722 748 1172 1255 1294 2901 2998", "structure_Å": "Pt1 0.00 0.00 1.95; C2 -2.03 -0.23 2.26; H3 -3.22 -0.36 1.73; H4 -2.07 -1.17 2.84; H5 -2.28 0.67 2.84; O6 -4.70 -0.53 1.48; Pt(s) -2.29 -0.27 0.04; Pt(s) 0.10 -1.61 -0.02; Pt(s) -0.27 1.59 -0.02; Pt(s) 2.22 0.27 0.09; Pt(s) -4.83 -2.00 0.09; Pt(s) -5.19 0.85 0.08"}}, "run_times": ["a search for a fragment's poses with the learned potential PET-MAD (81 atoms): 172 s on 16 vCPUs (Intel Xeon).", "a search for a step's saddles with the learned potential PET-MAD (82 atoms): 1,665 s on 16 vCPUs (Intel Xeon).", "rev-vdW-DF2 search for a saddle and its ends in our DFT code, with the learned potential PET-MAD choosing the steps, 2 runs (82 atoms): 848 to 1,084 s each on 16 vCPUs (AMD EPYC, Intel Xeon).", "rev-vdW-DF2 relaxation of a slab in our DFT code (76 atoms): 85 s on 16 vCPUs (Intel Xeon).", "rev-vdW-DF2 single point on a slab in our DFT code, with a search for lower electronic states, 3 runs (76 to 82 atoms): 26 to 837 s each on 16 vCPUs (AMD EPYC, Intel Xeon).", "r²SCAN+rVV10 single point on a slab in our DFT code, with a search for lower electronic states, 2 runs (76 to 82 atoms): 201 to 283 s each on 16 vCPUs (AMD EPYC).", "optB88-vdW single point on a slab in our DFT code, with a search for lower electronic states, 2 runs (76 to 82 atoms): 106 to 288 s each on 16 vCPUs (AMD EPYC, Intel Xeon).", "RPBE single point on a slab in our DFT code, with a search for lower electronic states, 2 runs (76 to 82 atoms): 56 to 88 s each on 16 vCPUs (AMD EPYC, Intel Xeon).", "searches for saddles and their ends with a learned potential, and not DFT (82 atoms): 15 s on one shared H100.", "rev-vdW-DF2 force constants of an adsorbate by finite differences in our DFT code (82 atoms): 673 s on 16 vCPUs (AMD EPYC)."]}